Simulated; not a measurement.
{"formula": "CaBiRuO6", "space_group": "P-31c", "property": "magnetic ordering temperature, exchange couplings and magnons", "method": {"name": "r²SCAN linear response, with a classical Monte Carlo", "program": "The DFT code and UppASD 6.0.2", "known_error": "On insulators it came within a fifth of the measured ordering temperature for 10 of 16 in our first test, but within a quarter for only 3 of 11 in a second, where it gave 0.5 to 5 times the measured one."}, "notes": ["These values belong to the calculated collinear order, which may well not be the real one, and another order would have others.", "The spins are turned slightly, with all the electrons free to relax, and the energy is mapped on E = −Σ J e·e over pairs of unit vectors, so a positive J favours parallel spins.", "The response is on a k-mesh of 54 points, with 372 empty bands and a smearing of 0.05 eV.", "The model leaves out anisotropy, which can hold a collinear order against a small gain.", "The Curie–Weiss temperature is much rougher than an ordering temperature, and can have the wrong sign where couplings compete.", "A coupling's neighbours are the number of such pairs that an atom of its first site has, on average.", "With the same couplings, quantum spins S would have mean-field and Curie–Weiss temperatures (S + 1)/S times as large as these classical ones.", "The values leave out spin–orbit coupling.", "The remaining notes are on the crystal's structure and ground state.", "The magnetic orders were compared without spin–orbit coupling, which is strong on Ru, and can change which is lowest.", "r²SCAN can choose the wrong magnetic order, or give one to a crystal that really has none."], "caution": "Some of these results are doubtful; see the notes after them.", "values": {"neel_temperature_K": null, "mean_field_temperature_K": null, "curie_weiss_temperature_K": -396, "model_keeps_the_order": false, "magnon_bandwidth_meV": null, "mean_spins_with_what_they_induce_μB": {"Ru": 2.74}, "chief_couplings": [{"pair": "Ru–Ru", "distance_Å": 5.37, "neighbours": 6, "spins": "67% opposed", "J_meV": -16.7}, {"pair": "Ru–Ru", "distance_Å": 5.82, "neighbours": 2, "spins": "opposed", "J_meV": -0.5}, {"pair": "Ru–Ru", "distance_Å": 5.82, "neighbours": 2, "spins": "parallel", "J_meV": -0.34}, {"pair": "Ru–Ru", "distance_Å": 5.82, "neighbours": 2, "spins": "opposed", "J_meV": -0.2}, {"pair": "Ru–Ru", "distance_Å": 9.31, "neighbours": 4, "spins": "opposed", "J_meV": -0.17}, {"pair": "Ru–Ru", "distance_Å": 9.31, "neighbours": 2, "spins": "parallel", "J_meV": -0.09}]}, "structure": {"cell": {"a": 5.375, "c": 9.853}, "sites": [["Ca", "2b", 0, 0, 0], ["Bi", "2c", "1/3", "2/3", 0.25], ["Ru", "2d", "2/3", "1/3", 0.25], ["O", "12i", 0.0256, 0.3763, 0.6392]], "relaxed_in": "r²SCAN", "starting_structure": "a calculated one from the Alexandria database"}, "ground_state": {"method": "r²SCAN", "program": "dft", "energy_above_hull_meV_per_atom": 30, "magnetic_order": "antiferromagnetic"}, "notes_on_the_results": {"notes": ["In this calculation it is an insulator. The moment on O (0.12 μB) counts as induced, and not as a spin.", "All of one atom's couplings add up to: Ru +32.3 meV. In such a sum each counts as positive where it favours this order. The model fades them out between 7 and 14 Å, and each sum is of the faded ones, though the chief couplings are given whole. Pairs that the crystal's symmetry relates have different couplings in this order, which no Heisenberg model on a rigid lattice would give. The couplings are therefore averaged, and then add up to: Ru +34.5 meV. In the model, parallel spins lie 68 meV per spin above this order, with the structure held.", "Cooled in UppASD, the model ends in a spiral or canted state, 7.2 meV per spin below this order. That gain is 29.5% of the cooled state's energy. In that state the Ru–Ru pairs at 5.37 Å that are parallel in this order have a mean cosine of −0.50, and the Ru–Ru pairs at 5.37 Å that are opposed in this order have a mean cosine of −0.50. That is for the averaged couplings. With those that were calculated, a small turn lowers this order's energy markedly, so a canted state or another order may lie lower.", "In a classical Monte Carlo (UppASD) the cooled state orders at 67 K, against 190 K in mean field. Since that state isn't the collinear order that was calculated, neither of its temperatures is given as a value. Couplings from small turns may not hold so far from the calculated order, so they suggest only that turning some spins would lower it. In two directions or three the order has next to no stiffness against a slow twist, since its couplings are weak there, or cancel. The Monte Carlo's figure then rests on what little holds the order together, and on the shape of the sample that was simulated, so it isn't given as a value. Whether and where the real crystal orders would also depend on quantum fluctuations and on the anisotropy, which is left out.", "The remaining notes are on the crystal's structure and ground state.", "A non-collinear magnetic order, of which none was calculated, is likely to be lower.", "Without a U, the gap in r²SCAN of a compound with moments on an open d shell can be several times too narrow."]}, "run_times": {"this_property": ["r²SCAN single point (36 atoms, 45 k-points, spin-polarised, light settings): 15 s on 16 vCPUs (AMD EPYC).", "r²SCAN single point with exchange couplings (36 atoms, 54 k-points, spin-polarised): 15 min on 16 vCPUs (AMD EPYC).", "UppASD, classical Heisenberg Monte Carlo temperature scan with the model's ground state (4 spins and 172 couplings per cell, supercells of some thousands of spins): 2.3 min on 16 vCPUs (AMD EPYC).", "Together these used 4.6 vCPU-hours."]}}